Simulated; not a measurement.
{"formula": "HoCrO4", "space_group": "I4_122", "property": "electric field gradients and quadrupole couplings", "method": {"name": "r²SCAN+U (U = 1 eV on Cr)", "program": "our DFT code", "known_error": "In our tests on 74 crystals, none a known magnet or with a U, 83 quadrupole couplings lay typically 10% from the measured ones, but small ones can be far off, and in four salts with nearly degenerate d orbitals Fe's Mössbauer splittings were mostly 1.6 to 3 times too large."}, "notes": ["The gradients are for atoms at rest. Vzz is the tensor's principal value of largest size. A coupling is the size of eQVzz/h, for the isotope's tabulated quadrupole moment Q (Stone, IAEA, INDC(NDS)-0833, 2021).", "The gradients are those of the magnetic state, whose order, uneven filling of the orbitals or slight distortion can give a site a gradient or an asymmetry that the structure's symmetry forbids. Where it makes a site's atoms differ, the largest is given. An NQR line leaves out the hyperfine field of that order, which would split it.", "Any hyperfine field from the 4f moments of Ho is left out.", "The remaining notes are on the crystal's structure and ground state.", "Ho is calculated as trivalent, with its 4f electrons held in the core, so their moment and levels are left out. Its PAW file is pslibrary's, regenerated with an added f projector that was set by agreement with VASP.", "r²SCAN+U can choose the wrong magnetic order, or give one to a crystal that really has none.", "With a U, an order of the d orbitals can distort a crystal far more than it really does."], "caution": "Some of these results are doubtful; see the notes after them.", "structure": {"cell": {"a": 7.074, "c": 6.211}, "sites": [["Ho", "4a", 0, 0, 0], ["Cr", "4b", 0, 0, 0.5], ["O", "16g", 0.0049, 0.6835, 0.925]], "relaxed_in": "r²SCAN+U (U = 1 eV on Cr)", "starting_structure": "a measured one from the Crystallography Open Database"}, "values": {"sites": {"Ho": {"Vzz_1e21_V_per_m2": null}, "Cr": {"Vzz_1e21_V_per_m2": 10.6, "asymmetry": 0.31, "isotope": "53Cr", "quadrupole_coupling_size_MHz": 38.6, "highest_NQR_line_MHz": 19.6}, "O": {"Vzz_1e21_V_per_m2": -4.23, "asymmetry": 0.98, "isotope": "17O", "quadrupole_coupling_size_MHz": 2.62, "highest_NQR_line_MHz": 0.695}}}, "ground_state": {"method": "r²SCAN+U", "program": "our DFT code", "energy_above_hull_meV_per_atom": 0, "magnetic_order_without_4f_moments": "ferromagnetic"}, "notes_on_the_results": {"notes": ["In 10²¹ V/m², Vzz comes out as +6.26 (asymmetry 0.55) at Ho. That isn't given as a value, since the 4f electrons are frozen as a round shell, which leaves out their own gradient.", "By Löwdin's projections, O's p orbital along the axis of Vzz holds 1.71 electrons, and the two across it 1.57 each on average. These counts move charge from anions to cations, so they compare only between sites with like neighbours, and to about 0.03 electron. In our tests an imbalance of under 0.2 electron followed the gradient poorly.", "Where the asymmetry is near 1, Vzz's sign and axis say little.", "The remaining notes are on the crystal's structure and ground state.", "The crystal's structure is within 0.1 Å of space group I4_1/amd.", "The crystal's relaxation began in space group I4_1/amd with 12 atoms in the primitive cell, and didn't keep that symmetry.", "The electrons with a U may settle in several states, and this is the lowest that a search found in this cell.", "In our tests on oxides of tetravalent or pentavalent Cr, so narrow a gap in r²SCAN with a U was typically a quarter of HSE06's. So it may be several times too narrow, though the only one that we could set against measurement was too wide."]}, "run_times": {"this_property": ["Our DFT code, r²SCAN+U single point with electric field gradients (12 atoms, 256 k-points, spin-polarised): 52 s on 4 vCPUs (AMD EPYC).", "Our DFT code, r²SCAN+U single point (12 atoms, 256 k-points, spin-polarised): 54 s on 4 vCPUs (AMD EPYC).", "Together these used 7.1 vCPU-minutes."]}}